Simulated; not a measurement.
{"formula": "Ta8Mo", "space_group": "I4/mmm", "property": "optical response and colour of a metal", "method": {"name": "r²SCAN", "program": "dft", "known_error": "In our tests on 21 metals, its reflectance near 633 nm missed the measured one by 4 percentage points in the median, but by 19 to 28 in copper, TiN and AuAl₂, and in an earlier test by 38 in VN."}, "notes": ["The spectrum is that of independent particles, without local fields or spin–orbit coupling. The free electrons' damping isn't calculated, but taken as 0.1 eV. The transitions between bands are smeared by 0.1 eV, and their lifetimes, which would smooth peaks and dips, are left out.", "A reflectance is a flat surface's at normal incidence, and the colour is that of its mirror reflection in daylight. They and ε are means over polarisations. The film is free-standing and has that mean ε, and the sunlight is AM1.5G. The sphere is far smaller than the wavelength, and a value for a range is a mean over photon energy. The dip is the lowest clear local minimum from 390 to 750 nm, and its place is only rough.", "The lowest plasmon is taken as the first energy at which ε₁ rises through zero with an ε₂ under 2, or under 5 if that zero is sharp. The strongest peak of energy loss can lie far higher. Over 8 eV ε₁ often grazes zero, so the plasmon can be many eV wide, and another zero could have counted. Its energy hasn't been tested against measurement."], "values": {"unscreened_plasma_energy_of_free_electrons_eV": 6.74, "least_unscreened_plasma_energy_over_polarisations_eV": 6.03, "polarisation_of_plasmon_and_onset": "along c", "lowest_plasmon_eV": 22.77, "interband_onset_eV": null, "reflectance_percent": {"450 nm": 46, "550 nm": 43, "633 nm": 47, "650 nm": 50}, "permittivity_at_633_nm": {"ε1": -1.7, "ε2": 11}, "dip_in_reflectance": {"wavelength_nm": 560, "reflectance_percent": 43}, "interband_ε2": {"0.5 eV": 110, "0.75 eV": 35, "1 eV": 15, "1.25 eV": 9.8, "1.5 eV": 9.0, "2 eV": 11, "3 eV": 17, "5 eV": 14}, "plasmonic_quality_−ε1/ε2_at_633_nm": 0.16, "colour_CIELAB": {"L*": 72, "a*": 3, "b*": -2, "C*": 3}, "sunlight_absorbed_by_an_opaque_piece_percent": 34, "daylight_through_a_10_nm_film_percent": 34, "width_of_hyperbolic_range_eV": 0.0, "absorption_of_a_small_sphere_in_water_um2_per_um3": {"400 to 700 nm": 16, "700 to 1350 nm": 5.0}, "mean_interband_ε2_from_800_to_2500_nm": 27}, "structure": {"cell": {"a": 9.882, "c": 3.268}, "sites": [["Ta", "8h", 0.3374, 0.3374, 0], ["Ta", "8i", 0.3348, 0, 0], ["Mo", "2a", 0, 0, 0]], "relaxed_in": "r²SCAN", "starting_structure": "a calculated one from the Alexandria database"}, "ground_state": {"method": "r²SCAN", "program": "dft", "energy_above_hull_meV_per_atom": 17, "magnetic_order": "none"}, "notes_on_the_results": {"notes": ["The free electrons' plasma energy is 6.74 eV (6.0 across c and 8.0 along c). The plasmon is given for light polarised along c, where the crystal conducts best. That polarisation's ε₁ first rises through zero at 2.03 eV, but with an ε₂ of 12 that is too damped to count as a plasmon. The lowest zero that is sharp, or has little loss, is the plasmon at 22.77 eV.", "Up to 8 eV, the mean ε₂ of the transitions between bands has local peaks of 18 at 3.3 eV and 20 at 5.6 eV. For light polarised along c, the ε₂ of the transitions between bands is already over 1 at 0.3 eV, the lowest energy that is looked at, so no onset is given. A clear window, in which it stays under 1 just above the plasmon, is looked for only where the plasmon lies under 5 eV.", "Between 0.5 and 5 eV, a small sphere of it in water absorbs with its most prominent peak at 1.90 eV, where its cross-section for each volume is 19 μm² per μm³ and ε is −3.2 + 11i for the polarisation that absorbs most. By 5 eV that cross-section has risen further, to 30. The sphere's plasmon needs ε₁ near −3.5 and a small ε₂.", "From 3.60 eV to 3.83 eV, ε₁ is negative for one polarisation and positive for another, and that is the widest of several such stretches. But to count as hyperbolic it has to be larger in size than ε₂ in both, and no such range is 0.05 eV wide. Within that stretch it comes nearest at 3.67 eV, where ε is 0.30 + 16i across c and −0.29 + 16i along c."]}, "run_times": {"this_property": ["r²SCAN single point with independent-particle optics (9 atoms, 375 k-points, 93 empty bands): 27 min on 4 vCPUs (AMD EPYC)."]}}